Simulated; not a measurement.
{"material": "P4/mmm TiAlN₂(001) [rock salt (100)] on P-42₁c Pd₄S(110)", "family": "joints between two conductors", "design": {"substrate": "Pd4S", "film": "TiAlN2", "fit": 1}, "method": "One abrupt interface between two stoichiometric slabs in vacuum, at 0 K, with the film strained to the substrate. Indices are on the axes of each space group's standard setting. Each crystal was relaxed beforehand in r²SCAN+rVV10 in VASP. The learned potential PET-MAD ranked its faces and endings, and with D3 chose the arrangement, and but for magnetic metals and some other magnets set the film's thinning and inner displacements and each slab's far face, which DFT holds as they are. r²SCAN+rVV10 in our DFT code (PAW, 480 eV, dipole correction) relaxed up to 6 Å on each side of the interface, and the same atoms of each slab alone, for up to three pairs of endings. The values are those of the pair with the highest work of separation less the cost of its two cuts, which is the potential's less what the bare slabs gain in DFT.", "check_against_measurements": {"summary": "The works were compared with published values for 30 pairs. The 6 pairs of solid elements, whose values rest on estimated surface energies, were 0.27 J/m² off (root mean square), but the 24 of a metal on a carbide, nitride or boride, mostly measured as liquid drops and then raised by 28% (the median by which the solid metals' calculated surface energies exceed their liquids' measured surface tensions), were 1.3 J/m² too high on average, and their differences hardly beat predicting none (1.15 against 1.26 J/m²). The work functions of 41 faces, nearly all of elements, were 0.31 eV off, and 0.11 eV too low on average. Works between other compounds, and the distance, are unchecked. About a fifth of the library was added after this comparison: most of its magnets, ordered alloys and semimetals, every crystal of over 24 atoms, and those with Pr, Nd or a noble gas.", "properties": {"work of separation": {"bar": "missed, with an error in a change of 1.18 J/m², against a bar of 0.45 and 1.44 for predicting no change", "least_change_taken_as_resolved": "1.45 J/m²"}, "contact potential": {"bar": "missed, with an error in a change of 0.41 eV, against a bar of 0.30 and 0.82 for predicting no change", "least_change_taken_as_resolved": "0.45 eV"}}}, "warnings": ["Under this face, TiAlN₂'s ordered cell has planes with unlike shares of Al and Ti, where a random alloy's are alike. So its bare levels and the values belong to this ordering and ending, and needn't be the alloy's.", "TiAlN₂ is a small ordered cell, which stands for a crystal whose mixed atoms are usually disordered.", "Nothing tests how far the two crystals would react in time, or whether this interface could be grown. Other faces, endings or oxygen contents can give very different values."], "substrate": {"formula": "Pd4S", "space_group": "P-42_1c", "lattice_lengths_A": [5.136, 5.136, 5.599], "face": "(110)", "cells_in_the_ending": 1, "outer_planes_before_relaxing": "Pd₂, Pd₂ at 0.6 Å, Pd₂ at 1.7 Å, S₂ at 2.1 Å", "on_the_relaxed_bare_face": "each element's outermost atom lies at a depth of 0.0 Å for Pd and 1.8 Å for S", "bare_work_function_eV": 4.79}, "film": {"formula": "TiAlN2", "space_group": "P4/mmm", "lattice_lengths_A": [2.923, 2.923, 4.207], "face": "(001)", "cells_in_the_ending": 1, "outer_planes_before_relaxing": "TiN, AlN at 2.1 Å", "on_the_relaxed_bare_face": "each element's outermost atom lies at a depth of 0.0 Å for N, 0.1 Å for Ti and 2.1 Å for Al", "note": "The lattice lengths are the unstrained crystal's, and the bare levels the strained film's.", "bare_work_function_eV": 1.6}, "fit": "10 cells of TiAlN₂(001) on 2 of Pd₄S(110), with [100] along [001], in 81.3 Å² and 200 atoms; the film is strained by −0.6% and −4.2% in the plane and +2.2% along its normal", "values": {"work_of_separation_J_per_m2": 3.44, "shortest_distance_across_A": 2.14, "contact_potential_eV": -3.19}, "standard_errors": {}, "definitions": {"work_of_separation_J_per_m2": "The energy to part the interface into two relaxed slabs, with the film still strained.", "shortest_distance_across_A": "The shortest distance between an atom of the substrate and one of the film.", "contact_potential_eV": "The film's work function less the substrate's, on the bare faces that join."}, "search": ["the learned potential PET-MAD, with D3's dispersion, relaxed 32 placings of 4 pairs of endings, and has a work of separation of 3.06 J/m² for this one", "Pd₄S ends, before relaxing and in one cell of its face, in Pd₂, Pd₂ at 0.6 Å, Pd₂ at 1.7 Å, S₂ at 2.1 Å", "TiAlN₂ ends, before relaxing and in one cell of its face, in TiN, AlN at 2.1 Å", "TiAlN₂'s indices are on its ordered cell's axes, and its (001) is the (100) face of its parent rock salt"], "other_endings": ["in the same DFT with TiAlN₂ ending in AlN, TiN at 2.1 Å, which ranks 0.20 J/m² behind: contact potential −2.37 eV and work of separation 3.24 J/m², with a bare work function of 2.41 eV for TiAlN₂ and Al–Pd nearest across (its joined cell's furthest atom, of Al, moved 1.24 Å; less sure, for a rearranged joined cell and the start of a reaction or of mixing)", "in the same DFT with Pd₄S ending in Pd₂, S₂ at 0.4 Å, Pd₂ at 0.9 Å, Pd₂ at 1.9 Å, which ranks 0.66 J/m² behind: contact potential −3.47 eV and work of separation 2.78 J/m², with a bare work function of 5.07 eV for Pd₄S and Ti–S nearest across (its joined cell's furthest atom, of Ti, moved 0.48 Å)"], "bonding": "shortest distance across 2.14 Å (N–Pd, the film's atom first); contacts within 1.17 times their covalent radii and 0.7 Å of both atoms' shortest: N–Pd 4.9 per nm² at 2.14–2.20 Å, Ti–Pd 34.4 per nm² at 2.38–3.32 Å", "structure": {"cell_A": [[5.599, 0.0, 0.0], [0.0, 14.526, 0.0], [0.0, 0.0, 40.32]], "symbols": "Pd Pd S S Pd Pd Pd Pd Pd Pd Pd Pd S S Pd Pd Pd Pd Pd Pd Pd Pd S S Pd Pd Pd Pd Pd Pd Pd Pd S S Pd Pd Pd Pd Pd Pd Pd Pd S S Pd Pd Pd Pd Pd Pd Pd Pd S S Pd Pd Pd Pd Pd Pd Pd Pd S S Pd Pd Pd Pd Pd Pd Pd Pd S S Pd Pd Pd Pd Pd Pd Al N Ti N Al N Ti N Al N Ti N Al N Ti N Al N Ti N Al N Ti N Al N Ti N Al N Ti N Al N Ti N Al N Ti N Al N Ti N Al N Ti N Al N Ti N Al N Ti N Al N Ti N Al N Ti N Al N Ti N Al N Ti N Al N Ti N Al N Ti N Al N Ti N Al N Ti N Al N Ti N Al N Ti N Al N Ti N Al N Ti N Al N Ti N Al N Ti N Al N Ti N Al N Ti N", "substrate_atoms": 80, "positions_from_the_learned_potential_A": [[1.88, 1.46, 7.18], [4.67, 2.16, 7.18], [0.03, 0.01, 7.5], [2.82, 3.62, 7.51], [1.82, 5.73, 7.8], [4.62, 5.18, 7.8], [3.7, 0.37, 9.01], [0.9, 3.26, 9.0], [3.71, 3.24, 9.63], [0.9, 0.4, 9.63], [1.94, 5.16, 10.68], [4.74, 5.73, 10.68], [5.6, 3.62, 11.12], [2.79, 0.01, 11.12], [1.91, 2.13, 11.55], [4.71, 1.5, 11.55], [3.68, 4.07, 12.62], [0.88, 6.83, 12.62], [3.68, 6.83, 13.24], [0.88, 4.07, 13.24], [1.92, 1.51, 14.31], [4.72, 2.12, 14.31], [0.0, 0.0, 14.75], [2.8, 3.63, 14.75], [1.92, 5.75, 15.18], [4.72, 5.14, 15.18], [3.7, 0.37, 16.19], [1.06, 3.25, 16.38], [3.79, 3.07, 16.88], [0.86, 0.43, 16.89], [2.58, 5.37, 17.76], [5.39, 5.51, 17.76], [0.01, 3.28, 18.41], [2.73, 0.01, 18.23], [1.76, 1.9, 19.31], [4.62, 1.27, 18.84], [3.77, 3.7, 19.82], [0.98, 7.18, 19.83], [3.96, 6.32, 20.0], [1.14, 4.56, 20.0], [1.88, 8.73, 7.18], [4.67, 9.43, 7.18], [0.03, 7.28, 7.5], [2.82, 10.88, 7.51], [1.82, 12.99, 7.8], [4.62, 12.44, 7.8], [3.7, 7.63, 9.01], [0.9, 10.53, 9.0], [3.71, 10.5, 9.63], [0.9, 7.66, 9.63], [1.94, 12.42, 10.68], [4.74, 13.0, 10.68], [5.6, 10.88, 11.12], [2.79, 7.28, 11.12], [1.91, 9.4, 11.55], [4.71, 8.76, 11.55], [3.68, 11.33, 12.62], [0.88, 14.09, 12.62], [3.68, 14.09, 13.24], [0.88, 11.33, 13.24], [1.92, 8.77, 14.31], [4.72, 9.39, 14.31], [0.0, 7.26, 14.75], [2.8, 10.89, 14.75], [1.92, 13.02, 15.18], [4.72, 12.4, 15.18], [3.85, 7.64, 16.37], [0.91, 10.53, 16.19], [3.66, 10.46, 16.88], [0.97, 7.81, 16.88], [1.75, 12.46, 18.2], [4.54, 12.95, 18.19], [5.54, 10.88, 18.23], [2.81, 7.59, 18.41], [1.83, 9.61, 18.82], [4.57, 8.96, 19.25], [3.2, 11.34, 20.35], [0.4, 14.03, 20.35], [3.14, 14.16, 20.44], [0.34, 11.21, 20.45], [3.23, 14.14, 33.05], [4.63, 12.68, 33.14], [4.64, 12.68, 30.94], [3.24, 14.13, 30.93], [3.24, 14.13, 28.81], [4.64, 12.68, 28.81], [4.63, 12.68, 26.69], [3.23, 14.14, 26.71], [3.23, 14.15, 24.57], [4.63, 12.68, 24.6], [4.63, 12.69, 22.4], [3.23, 14.14, 22.63], [3.23, 11.23, 33.05], [4.63, 9.78, 33.14], [4.64, 9.78, 30.94], [3.24, 11.23, 30.93], [3.24, 11.23, 28.81], [4.64, 9.78, 28.81], [4.63, 9.77, 26.68], [3.23, 11.23, 26.72], [3.23, 11.22, 24.56], [4.63, 9.76, 24.58], [4.62, 9.76, 22.34], [3.23, 11.22, 22.61], [3.23, 8.33, 33.05], [4.63, 6.87, 33.14], [4.64, 6.87, 30.94], [3.24, 8.32, 30.93], [3.24, 8.32, 28.81], [4.64, 6.87, 28.81], [4.63, 6.87, 26.68], [3.23, 8.32, 26.73], [3.23, 8.31, 24.5], [4.63, 6.88, 24.6], [4.66, 6.88, 22.34], [3.23, 8.32, 22.52], [3.23, 5.42, 33.05], [4.63, 3.97, 33.14], [4.64, 3.97, 30.94], [3.24, 5.42, 30.93], [3.24, 5.42, 28.81], [4.64, 3.97, 28.81], [4.64, 3.97, 26.68], [3.24, 5.42, 26.72], [3.24, 5.42, 24.53], [4.63, 3.96, 24.6], [4.65, 4.0, 22.2], [3.24, 5.42, 22.6], [3.23, 2.52, 33.05], [4.63, 1.06, 33.14], [4.64, 1.06, 30.94], [3.24, 2.51, 30.93], [3.24, 2.51, 28.81], [4.64, 1.06, 28.81], [4.64, 1.07, 26.69], [3.23, 2.52, 26.73], [3.24, 2.53, 24.51], [4.63, 1.07, 24.58], [4.63, 1.08, 22.34], [3.24, 2.51, 22.55], [0.44, 14.14, 33.05], [1.83, 12.68, 33.14], [1.84, 12.68, 30.94], [0.44, 14.13, 30.93], [0.44, 14.13, 28.81], [1.84, 12.68, 28.81], [1.83, 12.68, 26.69], [0.43, 14.14, 26.72], [0.43, 14.15, 24.56], [1.83, 12.68, 24.6], [1.83, 12.68, 22.4], [0.43, 14.14, 22.61], [0.44, 11.23, 33.05], [1.83, 9.78, 33.14], [1.84, 9.78, 30.94], [0.44, 11.23, 30.93], [0.44, 11.23, 28.81], [1.84, 9.78, 28.81], [1.84, 9.77, 26.69], [0.43, 11.23, 26.71], [0.43, 11.22, 24.57], [1.83, 9.77, 24.58], [1.83, 9.75, 22.34], [0.43, 11.23, 22.63], [0.44, 8.33, 33.05], [1.83, 6.87, 33.14], [1.84, 6.87, 30.94], [0.44, 8.32, 30.93], [0.44, 8.32, 28.81], [1.84, 6.87, 28.81], [1.84, 6.87, 26.68], [0.44, 8.32, 26.73], [0.44, 8.31, 24.52], [1.84, 6.87, 24.6], [1.85, 6.84, 22.21], [0.44, 8.33, 22.55], [0.44, 5.42, 33.05], [1.83, 3.97, 33.14], [1.84, 3.97, 30.94], [0.44, 5.42, 30.93], [0.44, 5.42, 28.81], [1.84, 3.97, 28.81], [1.83, 3.97, 26.68], [0.44, 5.42, 26.72], [0.44, 5.42, 24.53], [1.83, 3.96, 24.6], [1.86, 3.95, 22.34], [0.44, 5.42, 22.6], [0.44, 2.52, 33.05], [1.83, 1.06, 33.14], [1.84, 1.06, 30.94], [0.44, 2.51, 30.93], [0.44, 2.51, 28.81], [1.84, 1.06, 28.81], [1.83, 1.07, 26.68], [0.44, 2.52, 26.73], [0.43, 2.53, 24.5], [1.83, 1.08, 24.58], [1.82, 1.08, 22.33], [0.42, 2.52, 22.52]], "relaxed_positions_A": [[1.88, 1.46, 7.18], [4.67, 2.16, 7.18], [0.03, 0.01, 7.5], [2.82, 3.62, 7.51], [1.82, 5.73, 7.8], [4.62, 5.18, 7.8], [3.7, 0.37, 9.01], [0.9, 3.26, 9.0], [3.71, 3.24, 9.63], [0.9, 0.4, 9.63], [1.94, 5.16, 10.68], [4.74, 5.73, 10.68], [5.6, 3.62, 11.12], [2.79, 0.01, 11.12], [1.91, 2.13, 11.55], [4.71, 1.5, 11.55], [3.68, 4.07, 12.62], [0.88, 6.83, 12.62], [3.68, 6.83, 13.24], [0.88, 4.07, 13.24], [1.92, 1.51, 14.31], [4.72, 2.12, 14.31], [0.0, 0.0, 14.75], [2.8, 3.63, 14.75], [1.92, 5.75, 15.18], [4.72, 5.14, 15.18], [3.71, 0.37, 16.19], [1.01, 3.25, 16.32], [3.76, 3.07, 16.88], [0.87, 0.45, 16.93], [2.57, 5.35, 17.76], [5.37, 5.53, 17.76], [0.05, 3.25, 18.37], [2.74, -0.03, 18.23], [1.76, 1.85, 19.38], [4.6, 1.29, 18.87], [3.77, 3.72, 19.85], [0.98, 7.16, 19.85], [3.95, 6.33, 19.98], [1.14, 4.55, 19.98], [1.88, 8.73, 7.18], [4.67, 9.43, 7.18], [0.03, 7.28, 7.5], [2.82, 10.88, 7.51], [1.82, 12.99, 7.8], [4.62, 12.44, 7.8], [3.7, 7.63, 9.01], [0.9, 10.53, 9.0], [3.71, 10.5, 9.63], [0.9, 7.66, 9.63], [1.94, 12.42, 10.68], [4.74, 13.0, 10.68], [5.6, 10.88, 11.12], [2.79, 7.28, 11.12], [1.91, 9.4, 11.55], [4.71, 8.76, 11.55], [3.68, 11.33, 12.62], [0.88, 14.09, 12.62], [3.68, 14.09, 13.24], [0.88, 11.33, 13.24], [1.92, 8.77, 14.31], [4.72, 9.39, 14.31], [0.0, 7.26, 14.75], [2.8, 10.89, 14.75], [1.92, 13.02, 15.18], [4.72, 12.4, 15.18], [3.81, 7.64, 16.31], [0.91, 10.52, 16.19], [3.67, 10.44, 16.92], [0.95, 7.81, 16.87], [1.78, 12.43, 18.21], [4.58, 12.98, 18.2], [5.54, 10.91, 18.23], [2.84, 7.63, 18.37], [1.8, 9.59, 18.86], [4.56, 9.02, 19.36], [3.16, 11.35, 20.4], [0.36, 14.04, 20.4], [3.12, 14.16, 20.46], [0.32, 11.23, 20.46], [3.21, 14.14, 33.17], [4.61, 12.69, 33.26], [4.61, 12.69, 31.06], [3.21, 14.14, 31.06], [3.21, 14.14, 28.94], [4.61, 12.69, 28.94], [4.61, 12.69, 26.76], [3.21, 14.14, 26.8], [3.21, 14.18, 24.57], [4.61, 12.69, 24.61], [4.6, 12.7, 22.39], [3.2, 14.18, 22.6], [3.21, 11.24, 33.17], [4.61, 9.78, 33.26], [4.61, 9.78, 31.06], [3.21, 11.24, 31.06], [3.21, 11.24, 28.94], [4.61, 9.78, 28.94], [4.61, 9.78, 26.77], [3.21, 11.23, 26.8], [3.21, 11.2, 24.57], [4.61, 9.77, 24.66], [4.59, 9.73, 22.18], [3.21, 11.19, 22.6], [3.21, 8.33, 33.17], [4.61, 6.88, 33.26], [4.61, 6.88, 31.06], [3.21, 8.33, 31.06], [3.21, 8.33, 28.94], [4.61, 6.88, 28.94], [4.61, 6.88, 26.77], [3.21, 8.33, 26.85], [3.2, 8.31, 24.51], [4.61, 6.88, 24.7], [4.63, 6.86, 22.2], [3.2, 8.3, 22.55], [3.21, 5.43, 33.17], [4.61, 3.97, 33.26], [4.61, 3.97, 31.06], [3.21, 5.42, 31.06], [3.21, 5.43, 28.94], [4.61, 3.97, 28.94], [4.61, 3.97, 26.77], [3.21, 5.42, 26.84], [3.21, 5.42, 24.56], [4.61, 3.97, 24.72], [4.62, 4.03, 22.11], [3.22, 5.42, 22.66], [3.21, 2.52, 33.17], [4.61, 1.07, 33.26], [4.61, 1.07, 31.06], [3.21, 2.52, 31.06], [3.21, 2.52, 28.94], [4.61, 1.07, 28.94], [4.61, 1.07, 26.77], [3.21, 2.52, 26.84], [3.21, 2.54, 24.53], [4.61, 1.08, 24.65], [4.6, 1.11, 22.18], [3.22, 2.54, 22.6], [0.41, 14.14, 33.17], [1.81, 12.69, 33.26], [1.81, 12.69, 31.06], [0.41, 14.14, 31.06], [0.41, 14.14, 28.94], [1.81, 12.69, 28.94], [1.81, 12.69, 26.76], [0.41, 14.14, 26.8], [0.41, 14.18, 24.57], [1.81, 12.69, 24.61], [1.8, 12.68, 22.39], [0.41, 14.19, 22.6], [0.41, 11.24, 33.17], [1.81, 9.78, 33.26], [1.81, 9.78, 31.06], [0.41, 11.24, 31.06], [0.41, 11.24, 28.94], [1.81, 9.78, 28.94], [1.81, 9.78, 26.77], [0.41, 11.23, 26.8], [0.41, 11.2, 24.57], [1.81, 9.77, 24.65], [1.8, 9.74, 22.18], [0.4, 11.2, 22.6], [0.41, 8.33, 33.17], [1.81, 6.88, 33.26], [1.81, 6.88, 31.06], [0.41, 8.33, 31.06], [0.41, 8.33, 28.94], [1.81, 6.88, 28.94], [1.81, 6.88, 26.77], [0.41, 8.33, 26.84], [0.41, 8.31, 24.53], [1.81, 6.88, 24.72], [1.82, 6.83, 22.11], [0.42, 8.31, 22.59], [0.41, 5.43, 33.17], [1.81, 3.97, 33.26], [1.81, 3.97, 31.06], [0.41, 5.42, 31.06], [0.41, 5.43, 28.94], [1.81, 3.97, 28.94], [1.81, 3.97, 26.77], [0.41, 5.43, 26.84], [0.41, 5.43, 24.56], [1.81, 3.97, 24.7], [1.84, 3.99, 22.2], [0.42, 5.43, 22.66], [0.41, 2.52, 33.17], [1.81, 1.07, 33.26], [1.81, 1.07, 31.06], [0.41, 2.52, 31.06], [0.41, 2.52, 28.94], [1.81, 1.07, 28.94], [1.81, 1.07, 26.77], [0.41, 2.52, 26.85], [0.4, 2.55, 24.51], [1.81, 1.08, 24.66], [1.79, 1.12, 22.18], [0.4, 2.55, 22.55]], "largest_force_eV_per_A": 0.028}, "run_times": ["structure search with the learned potential PET-MAD and D3 (200 atoms): 433 s on 16 vCPUs (AMD EPYC).", "r²SCAN+rVV10 relaxation of a slab in our DFT code, 9 runs (80 to 200 atoms): 217 to 4,046 s each on 16 vCPUs (Intel Xeon).", "r²SCAN+rVV10 single point of a slab in our DFT code, 7 runs (80 to 200 atoms): 144 to 739 s each on 16 vCPUs (Intel Xeon)."]}